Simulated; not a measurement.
{"film": "amorphous In–Ga–Zn oxide (In:Ga:Zn = 4:1:1)", "defect": "one added H", "method": "Plane-wave PAW DFT in VASP 6.6.1, with the potentials In_d, Ga_d_GW, Zn, O and H, at 450 eV, in a periodic amorphous cell of about 72 metal atoms, made self-consistent at the one k-point (¼, ¼, ¼). Each run begins with a rough one in PBEsol, which in a charged cell gives a BRMIX warning, as it starts from neutral atoms. Every run is a single point at a structure that r²SCAN relaxed in our DFT code, in a cell that a learned potential had quenched. A defect's structure is a minimum from a search about one site. It needn't be the lowest there, nor its charge the stable one. The cell has one defect for about 100 O, and a uniform background cancels any charge. Its O are matched to the perfect film's by the least movement, which also names any vacant site, and a distance from the defect is from the nearest of that site and its H. The O K edge is the absorption of X-rays by one O's 1s electron, in the dipole approximation, as the mean of three polarisations. The cell is made self-consistent, without spin, with a whole 1s electron or half of one taken from that O and from the cell, in the meta-GGA r²SCAN or LAK. With that density held, the empty levels are found at four special k-points. A line's energy is its level, plus the cost in total energy of the whole hole in the same functional, plus one constant for each method, which puts crystalline ZnO's highest peak at 537.6 eV, the median of seven published spectra, which span 1.1 eV. Lines are Gaussians, 1 eV wide at half height, and there are no vibrations or excitations of a second electron. Everything is for 528 to 548 eV. The edge is where the cross-section first reaches 0.25 Mb, the mean energy is weighted by it, and a peak is a maximum that stands out by 3% of the highest. An initial-state shift is the depth of r²SCAN's 1s level with no hole, less the mean in the perfect cell. For that, the levels of the half of the atoms that lie furthest from the defect are aligned with the perfect cell's. The O is the hydroxyl's, or at a vacancy the one within 4 Å whose level the vacancy changes most, up or down. It's compared with the O at the same site of the perfect film. A film's spectrum would be the mean over all its O. The initial-state shifts aren't corrected for the charged defect's periodic images or background. In, Ga and Zn count as bonded to O within 2.65, 2.35 and 2.5 Å, and to H within 2.45, 2.2 and 2.25, and H to O within 1.3.", "film's_making": "The film is modelled by 7 cubic, periodic and stoichiometric cells of 174 atoms, with no surface and no hydrogen of their own. A learned potential cooled each from a melt, at 10 K/ps from 1,900 to 700 K, at no pressure. 1 more of this film's cells was dropped for beginning to crystallise. r²SCAN relaxed the cells to zero pressure, though a cube keeps a shear stress of about 1 GPa, and aged them: it put a vacancy (neutral, and +2) or a proton at each O, or a hydride beside each metal atom, relaxed, undid that and relaxed again, and kept any form that was over 0.04 eV lower with no O–O or metal–metal bond. A wider search can still find lower ones. A sputtered or ALD film isn't made so, and its structure may differ.", "known_errors": "At three sites in r²SCAN with a whole hole, a 3×3×3 mesh in place of the four k-points changed the cross-section by 1% on average, and moved the edge and peaks by at most 0.1 eV, though a faint peak can come or go. No larger cell was tried, and no second code has repeated a spectrum.", "lab_check": "Six measured peaks of crystalline β-Ga₂O₃, In₂O₃ and Mg(OH)₂ were compared with our nearest ones. On the scale that we had fixed beforehand, from the highest peaks of ZnO and MgO, r²SCAN's with a whole hole were 1.0 eV off on average, or 30% of the peaks' spacing, which misses our bar of 15%. That matched different peaks of MgO, so after seeing the spectra we set the scale here on ZnO alone. On it the miss is 0.5 eV (15%) with a whole hole in either functional, which is no fresh test. Half a hole does as well on the oxides, but gives no separate first peak in the hydroxide. The heights weren't checked, and we found no measured spectrum of a film like these or of a defect.", "series": "O K edges: added H atoms in amorphous In–Ga–Zn oxide (In:Ga:Zn = 4:1:1)", "cell": {"name": "cell 4, site 98", "atoms_with_no_defect": "In48 Ga12 Zn12 O102", "side_Å": 13.05, "film's_density_g/cm³": 6.37}, "charge": "+1", "hydrogen_is": "a hydroxyl", "atoms_within_4_Å_of_the_defect_or_described_below,_by_their_numbers_in_this_cell,_xyz_in_Å": "H 174: 0.00 0.00 0.00; O 73: -0.01 -0.70 0.68; O 135: -1.93 1.45 0.42; O 114: 0.34 1.06 -2.31; In 27: -1.18 -2.29 -0.29; Zn 61: 2.18 -1.03 0.96; In 37: -1.38 0.24 2.30; O 118: 0.90 2.65 0.29; In 26: -0.63 2.49 -1.17; O 123: -0.49 -2.02 -2.30; Ga 57: -3.11 0.51 -0.74; O 98: 0.48 0.85 3.13; O 90: -3.01 -1.28 -0.57; In 22: 1.79 2.06 2.03; O 116: 3.15 0.63 1.26; O 77: 0.66 -3.44 -0.19; In 34: 0.71 -0.76 -3.41; O 160: -2.48 1.05 -2.40; O 95: 1.80 -1.92 2.63; O 153: 3.27 -1.74 -0.52; O 97: 3.10 1.17 -1.75", "O": "atom 73", "is": "a hydroxyl's O", "neighbours_(and_how_many_O_each_metal_has)": "In at 2.20 Å (6 O), Zn at 2.23 Å (4 O), In at 2.33 Å (6 O); H at 0.974 Å", "from_the_defect_Å": 0.97, "in_the_perfect_film": "Zn at 2.05 Å (4 O), In at 2.07 Å (6 O), In at 2.12 Å (6 O)", "moved_from_there_Å": 0.46, "initial-state_shift_in_r²SCAN_eV": 1.44, "of_which_the_change_from_the_perfect_film_eV": 1.56, "absorption_in_the_perfect_film": {"cross-section_in_Mb_at_every_0.5_eV_from_528_eV": {"r²SCAN, whole hole": "0.00 0.00 0.00 0.00 0.02 0.06 0.13 0.27 0.50 0.88 1.31 1.31 1.06 0.77 0.55 0.51 0.44 0.38 0.42 0.51 0.54 0.53 0.50 0.51 0.52 0.46 0.45 0.47 0.48 0.45 0.41 0.41 0.42 0.43 0.40 0.36 0.33 0.30 0.30 0.31 0.33", "r²SCAN, half a hole": "0.00 0.00 0.00 0.02 0.04 0.09 0.18 0.30 0.48 0.84 1.20 1.35 1.38 1.11 0.81 0.64 0.50 0.47 0.56 0.64 0.64 0.60 0.62 0.65 0.59 0.56 0.59 0.62 0.58 0.50 0.47 0.48 0.50 0.48 0.44 0.40 0.37 0.35 0.35 0.35 0.37", "LAK, whole hole": "0.00 0.00 0.00 0.00 0.02 0.06 0.13 0.27 0.52 0.96 1.39 1.32 1.00 0.70 0.51 0.48 0.41 0.35 0.39 0.48 0.52 0.51 0.48 0.48 0.49 0.45 0.43 0.46 0.48 0.45 0.41 0.41 0.42 0.42 0.39 0.35 0.32 0.30 0.29 0.31 0.33"}, "peaks_in_eV_(and_Mb)": {"r²SCAN, whole hole": "533.2 (1.36), 538.0 (0.54), 541.9 (0.49)", "r²SCAN, half a hole": "533.8 (1.39), 537.7 (0.65), 539.4 (0.65), 541.5 (0.62)", "LAK, whole hole": "533.1 (1.42), 538.1 (0.52), 542.0 (0.48)"}, "edge_eV": {"r²SCAN, whole hole": 531.44, "r²SCAN, half a hole": 531.3, "LAK, whole hole": 531.44}, "mean_energy_eV": {"r²SCAN, whole hole": 538.17, "r²SCAN, half a hole": 538.22, "LAK, whole hole": 538.11}}, "absorption_with_the_defect": {"cross-section_in_Mb_at_every_0.5_eV_from_528_eV": {"r²SCAN, whole hole": "0.00 0.00 0.00 0.00 0.00 0.00 0.00 0.00 0.01 0.05 0.12 0.26 0.57 1.11 1.52 1.53 1.46 1.31 0.91 0.58 0.52 0.52 0.52 0.65 0.74 0.68 0.58 0.50 0.46 0.43 0.41 0.38 0.33 0.32 0.33 0.36 0.39 0.41 0.42 0.39 0.36", "r²SCAN, half a hole": "0.00 0.00 0.00 0.00 0.00 0.00 0.00 0.01 0.03 0.07 0.15 0.27 0.43 0.71 0.97 1.07 1.24 1.31 1.21 1.01 0.81 0.69 0.76 0.93 0.96 0.87 0.75 0.68 0.61 0.58 0.55 0.47 0.41 0.37 0.38 0.42 0.45 0.48 0.45 0.42 0.41", "LAK, whole hole": "0.00 0.00 0.00 0.00 0.00 0.00 0.00 0.00 0.01 0.05 0.12 0.24 0.57 1.20 1.62 1.58 1.46 1.28 0.90 0.55 0.47 0.48 0.46 0.54 0.68 0.67 0.58 0.50 0.45 0.42 0.41 0.38 0.33 0.31 0.33 0.36 0.39 0.40 0.41 0.39 0.35"}, "peaks_in_eV_(and_Mb)": {"r²SCAN, whole hole": "535.2 (1.56), 540.0 (0.74), 546.9 (0.42)", "r²SCAN, half a hole": "536.4 (1.32), 539.8 (0.97), 546.5 (0.48)", "LAK, whole hole": "535.1 (1.64), 540.2 (0.70), 547.0 (0.41)"}, "edge_eV": {"r²SCAN, whole hole": 533.47, "r²SCAN, half a hole": 533.42, "LAK, whole hole": 533.51}, "mean_energy_eV": {"r²SCAN, whole hole": 538.98, "r²SCAN, half a hole": 539.53, "LAK, whole hole": 538.93}}, "change_from_the_perfect_film_eV": {"edge": {"r²SCAN, whole hole": 2.03, "r²SCAN, half a hole": 2.12, "LAK, whole hole": 2.07}, "mean energy": {"r²SCAN, whole hole": 0.81, "r²SCAN, half a hole": 1.31, "LAK, whole hole": 0.82}}, "run_times": ["r²SCAN ground state, with core levels and field gradients, in VASP, 2 runs (174 to 175 atoms): 749 to 780 s each on 16 vCPUs (AMD EPYC).", "r²SCAN single point with a core hole, and its absorption at that density, in VASP, 2 runs (174 to 175 atoms): 1,841 to 2,522 s each on 16 vCPUs (AMD EPYC).", "r²SCAN single point with half a core hole, and its absorption at that density, in VASP, 2 runs (174 to 175 atoms): 1,965 to 2,357 s each on 16 vCPUs (Intel Xeon).", "LAK single point with a core hole, and its absorption at that density, in VASP, 2 runs (174 to 175 atoms): 2,814 to 2,902 s each on 16 vCPUs (AMD EPYC, Intel Xeon).", "LAK ground state, with core levels and field gradients, in VASP, 2 runs (174 to 175 atoms): 736 to 835 s each on 16 vCPUs (AMD EPYC, Intel Xeon)."]}